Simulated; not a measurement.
{"formula": "MgAgAu4", "space_group": "C2/m", "property": "relaxed structure and formation energy", "method": {"name": "r²SCAN", "program": "dft", "known_error": "On alloys and other crystals with few anions or none in our tests, it missed measured formation enthalpies by 0.05 eV per atom and volumes by 1.5% on average. Its competing phases and elements may have used any of our builds. Put on one zero, their energies agreed within 0.13 meV per atom in nine of ten, but about one magnetic run in fifty ended in another state."}, "notes": ["A learned potential took the relaxation's first steps, and DFT finished it. No distortion of lower symmetry was looked for, except any that an order of spins or orbitals brings, so the crystal may be unstable against one.", "The values with spin–orbit coupling rest on a further run, with no atom moved. All the others leave it out.", "The hull is built from a list of measured and predicted phases of these elements, in the same method. Most of those were relaxed by a learned potential and then loosely by DFT, which in a few left the potential's cell as it was.", "In our tests the cohesive energies of 22 transition metals missed by 0.4 eV per atom on average, and a compound carries its elements' errors in proportion.", "The states at the Fermi level are averaged over about 0.1 eV.", "A label such as Au1 counts that element's sites, in the structure's order.", "The formation energy is relative to hcp Mg, fcc Ag and fcc Au.", "Our list of phases has no other structure of this formula, so none was compared."], "values": {"formation_energy_eV_per_atom": -0.263, "energy_above_hull_meV_per_atom": 35, "cohesive_energy_eV_per_atom": 3.31, "band_gap_eV": 0.0, "states_at_fermi_level_per_eV_per_atom": 0.26, "unenhanced_sommerfeld_coefficient_mJ_per_K2_per_mol_of_atoms": 0.62, "density_g_per_cm3": 14.64, "volume_Å3_per_atom": 17.4, "magnetic_order": "none", "formation_energy_with_spin_orbit_eV_per_atom": -0.265, "band_gap_with_spin_orbit_eV": 0.0, "states_at_fermi_level_with_spin_orbit_per_eV_per_atom": 0.27, "dimensions_of_bonding": 3, "is_polar": false, "nearest_neighbours_Å": {"Au–Au": 2.87, "Ag–Au": 2.89, "Mg–Au": 2.89}, "neighbours": {"Mg": "10 Au (4 at 2.89, 4 at 2.90 and 2 at 2.94 Å) and 2 Ag at 2.91 Å [cuboctahedron]", "Ag": "10 Au (4 at 2.89, 4 at 2.90 and 2 at 2.96 Å) and 2 Mg at 2.91 Å [cuboctahedron]", "Au1": "3 Mg (2 at 2.90 and 1 at 2.94 Å), 2 Ag at 2.90 Å and 7 Au (5 at 2.91 and 2 at 2.92 Å) [cuboctahedron]", "Au2": "7 Au at 2.87 to 2.93 Å, 3 Ag (2 at 2.89 and 1 at 2.96 Å) and 2 Mg at 2.89 Å [cuboctahedron]"}, "lowest_mixture_of_other_formulas": [{"formula": "MgAu3", "space_group": "Cmcm", "share_of_atoms": 0.667, "formation_energy_eV_per_atom": -0.408, "structure_is_from": "the Materials Project"}, {"formula": "AgAu", "space_group": "P4/mmm", "share_of_atoms": 0.333, "formation_energy_eV_per_atom": -0.079, "structure_is_by_analogy": true}], "energy_above_that_mixture_meV_per_atom": 35}, "structure": {"cell": {"a": 5.008, "b": 8.787, "c": 5.016, "beta": 108.99}, "sites": [["Mg", "2a", 0, 0, 0], ["Ag", "2d", 0, 0.5, 0.5], ["Au", "4g", 0, 0.3342, 0], ["Au", "4h", 0, 0.1631, 0.5]], "relaxed_in": "r²SCAN", "before_relaxation": {"source": "a calculated one from the Alexandria database", "space_group": "C2/m", "cell": {"a": 5.055, "b": 8.909, "c": 5.066, "beta": 109.77}, "sites": [["Mg", "2a", 0, 0, 0], ["Ag", "2d", 0, 0.5, 0.5], ["Au", "4g", 0, 0.3346, 0], ["Au", "4h", 0, 0.1629, 0.5]]}}, "notes_on_the_results": {"notes": ["No lower state came from starting with parallel spins."]}, "run_times": {"relaxation_and_ground_state": ["The learned potential PET-MAD, first guess at the structure, which DFT may not use (6 atoms): 14 s on 4 vCPUs (AMD EPYC).", "r²SCAN single point, 5 runs (6 atoms): from 9 s (288 k-points, light settings) to 22 s (864 k-points) on 4 vCPUs, summing to 69 s.", "r²SCAN relaxation, 2 runs (6 atoms, 6 steps): 9 s (448 k-points) and 17 s (864 k-points) on 16 vCPUs (AMD EPYC).", "r²SCAN single point with band energies (6 atoms, 8×8×8 k-mesh, bands at 631 k-points): 11 s on 16 vCPUs (AMD EPYC).", "r²SCAN single point with density of states (6 atoms, 192 k-points, 1,536-point k-mesh for the density of states): 9 s on 16 vCPUs (AMD EPYC).", "r²SCAN+SOC single point with density of states (6 atoms, 192 k-points, 1,536-point k-mesh for the density of states): 30 s on 16 vCPUs (AMD EPYC).", "Together these used 26 vCPU-minutes."]}}